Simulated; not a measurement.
{"formula": "Ag2HgOCl2", "space_group": "Cmc2_1", "property": "Bader charges", "method": {"name": "r²SCAN, with Bader's analysis of the density", "program": "our DFT code", "known_error": "In our tests on over 100 crystals, our DFT code's and VASP's mean charges of an element differed by 0.01 e in the median, and by about 0.3 e at most, in perchlorates, where our DFT code's match a calculation with all the electrons."}, "notes": ["A Bader charge is not an oxidation state: in a salt it's usually smaller, and in an alloy it also counts how the atoms share the space.", "Our own script averages the atoms' charges, and gives any maximum of the density on a bond between two like atoms of a non-metal or metalloid to those atoms.", "The values leave out spin–orbit coupling.", "The remaining notes are on the crystal's structure and ground state.", "r²SCAN puts Cu's and Ag's filled d levels too high, so such a compound's gap is typically 1 to 2 eV too narrow, and can close."], "structure": {"cell": {"a": 11.243, "b": 7.291, "c": 6.546}, "sites": [["Ag", "8b", 0.1363, 0.0996, 0], ["Hg", "4a", 0, 0.4875, 0.3262], ["O", "4a", 0, 0.3369, 0.0675], ["Cl", "8b", 0.165, 0.219, 0.6182]], "relaxed_in": "r²SCAN", "starting_structure": "a calculated one, made by putting other elements into a structure from the Materials Project or the Crystallography Open Database and relaxing it with the learned potential PET-OMat"}, "values": {"mean_charges_e": {"Ag": 0.59, "Hg": 0.98, "O": -0.96, "Cl": -0.6}, "mean_basin_volumes_Å3": {"Ag": 21.9, "Hg": 23.6, "O": 13.1, "Cl": 26.9}}, "ground_state": {"method": "r²SCAN", "program": "our DFT code", "energy_above_hull_meV_per_atom": 34, "magnetic_order": "none"}, "run_times": {"this_property": ["Our DFT code, r²SCAN single point with Bader charges (12 atoms, 150 k-points): 53 s on 4 vCPUs (Intel Xeon)."]}}